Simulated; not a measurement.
{"compound": "Y(C14H26NO2)3", "formula": "C42H78N3O6Y", "g_per_mol": 810.0, "ligands_with_charges_guessed_from_their_bond_lengths": {"C14H26NO2": "COCCN=C(C=C([O-])C(C)(C)C)C(C)(C)C, bound 1 by 1 O, 2 by 1 N and 2 O in the start"}, "crystal": "This packing is hypothetical. The start is the measured structure of Er(C14H26NO2)3 (at 153 K, Nikki L. Edleman et al., 2002, doi:10.1021/ic020299h; COD 4318580), with its Er replaced by Y. A real crystal of the compound, if there is one, may pack or join in another way, which would probably make it less volatile. As it's used here, it's in P2_1/c and is made of molecules, with 4 C42H78N3O6Y in a primitive cell.", "method": "Plane-wave PAW DFT in VASP 6.6.1, at 520 eV, without spin–orbit coupling. rev-vdW-DF2 relaxed the crystal, with its cell and in its starting symmetry unless a mode at Γ proved clearly unstable, and the free molecule. r²SCAN-D4, r²SCAN+rVV10 and, in all but the dearest crystals, PBE0-D4 are single points on those structures. The compound is taken to stay this crystal and to evaporate whole: melting, other crystal forms, the loss of a ligand and decomposition weren't calculated, so a value doesn't show that it can be sublimed. Each molecule is in a cube that keeps it over 9 Å from its images, with a dipole correction. The crystal's k-mesh is 2×1×1 for its energies, in a primitive cell of 10.2×17.3×26.9 Å, and repeats over at least 10.5 Å for its relaxation. PBE0's exact exchange is cut off at 7 Å in both phases. No larger or smaller molecule was tried in the vapour. Its vibrations weren't calculated, so it has no vapour pressure, and the crystal's stability is untested.", "known_errors": ["In a check against measurements, rev-vdW-DF2 met our marks for enthalpies and temperatures, but missed our mark for changes between like compounds. They're mostly halides, carbonyls, cyclopentadienyls and β-diketonates, with no amide or alkoxide. Some vibrations, single points and gases' shapes were redone after its first scores.", "On 69 measured crystals the enthalpy's mean error was 13% in rev-vdW-DF2, 13% in r²SCAN-D4, 19% in r²SCAN+rVV10 and 11% in PBE0-D4, with biases of +8%, +3%, +17% and +3%. Part of that is the measurements', as two of one compound differ by 13% on average, in the 39 that have several. In rev-vdW-DF2 the change between 92 like pairs was off by 14 kJ/mol (81% of its mean size), with the right sign in 40 of the 53 changes of 10 kJ/mol or more.", "On 29, the kelvins at which a measured pressure is reached were off by 8%, 12%, 8% and 12%, in that order of methods, and the pressures by a mean 1.0, 1.6, 1.0 and 1.7 powers of ten. For the 16 metal-organics, hypothetical packings included, log10 of the calculated pressure over the measured one averaged +1.2, +1.9, +0.1 and +2.4, and 9 M(acac)3's entropies of sublimation were 12 to 20% too high, which r²SCAN+rVV10's high enthalpies offset.", "Hypothetical packings were off by 24% in 25 enthalpies and 15% in 6 temperatures, in rev-vdW-DF2. The worst temperature, ZrBr4's, was off by -44%.", "A second DFT program, our DFT code, repeated 44 early crystals' static energies on the same structures. It differed by a mean 1.5% in r²SCAN+rVV10, but was always lower in rev-vdW-DF2: by 4 to 7% for compounds with carbon, and by up to 18% for halides.", "In small crystals, 680 eV (six tested) or finer grids (five) moved the static energies by 0.6% at most. Another 3 Å on the least vacuum and the mesh's least repeat (eleven) moved them by up to 0.3%, or 2% in SbI3. A larger cell for the vibrations moved six crystals' entropies by up to 1.6%, and their lowest optical modes by up to 7%, but in 39 whose first cell had forces of over 0.04 eV/Å it moved the entropy by up to 6%, and in 17 of those a low mode by 10 to 58%. ", "For a random 30 early molecules of over 35 atoms, a longer search of the gas's shapes, from another seed, gained at most 0.6 kJ/mol (0.3% of the static energy). "], "spin": {"net_unpaired_electrons": "0", "about": "No other spin of the crystal's own molecule was calculated."}, "sublimation": [{"change": "Y(C14H26NO2)3, crystal → Y(C14H26NO2)3, gas", "static_energy_kJ_per_mol": {"rev-vdW-DF2": 190.4, "r²SCAN-D4": 160.0, "r²SCAN+rVV10": 194.1, "PBE0-D4": 151.1, "range": "43.0 kJ/mol, 25% of their mean size"}, "enthalpy_at_298_K_kJ_per_mol_guessed_as_2RT_less": {"rev-vdW-DF2": 185.4, "r²SCAN-D4": 155.1, "r²SCAN+rVV10": 189.1, "PBE0-D4": 146.1, "range": "43.0 kJ/mol, 25% of their mean size"}}], "parts_of_the_first_static_energy_kJ_per_mol": {"parting_the_rigid_molecules_in_rev-vdW-DF2": 201.0, "their_relaxing_in_the_gas_in_rev-vdW-DF2": -10.6, "the_D4_term_of_r²SCAN-D4": 125.1, "the_D4_term_of_PBE0-D4": 187.0}, "in_rev-vdW-DF2": {"mean_bonds_Å": {"relaxed_crystal": {"Y–O": 2.317, "Y–N": 2.444}, "gas": {"Y–O": 2.314, "Y–N": 2.449}}, "crystal": {"density_g_per_cm3": 1.169, "short_contacts_between_molecules_Å": {"H···H": 2.08, "O···H": 2.46, "C···C": 3.32}, "space_group": "P2_1/c", "hall_symbol": "-P 2ybc", "cell_Å_and_degrees": [10.212, 26.93, 17.298, 90.0, 104.749, 90.0], "fractional_sites": "Y 0.8639 0.6285 0.2862; O 0.6410 0.4478 0.3231; O 0.9937 0.5640 0.3213; O 0.0091 0.6854 0.3456; O 0.7339 0.6953 0.2538; O 0.6623 0.5802 0.2996; O 0.0118 0.6373 0.1921; N 0.8997 0.4675 0.2142; N 0.8308 0.6348 0.4200; N 0.7395 0.6183 0.1454; C 0.1215 0.4947 0.2979; C 0.9156 0.7170 0.4487; C 0.5523 0.6720 0.1441; C 0.0282 0.4756 0.2256; C 0.1024 0.5358 0.3410; C 0.9941 0.7205 0.3941; C 0.6115 0.7008 0.2110; C 0.8495 0.6736 0.4683; C 0.6181 0.6352 0.1077; C 0.5438 0.4105 0.3254; C 0.5453 0.5608 0.2426; C 0.1344 0.6648 0.2006; C 0.1644 0.4101 0.1817; C 0.1965 0.4988 0.1451; C 0.9838 0.4533 0.0787; C 0.1466 0.5590 0.4854; C 0.2664 0.6041 0.3968; C 0.3321 0.5173 0.4389; C 0.0406 0.7862 0.3032; C 0.2283 0.7512 0.4130; C 0.0577 0.8091 0.4455; C 0.6211 0.7870 0.2679; C 0.3993 0.7568 0.1823; C 0.4995 0.7185 0.3175; C 0.6594 0.6607 0.5397; C 0.8244 0.7271 0.5878; C 0.9066 0.6407 0.6101; C 0.5383 0.5595 0.0166; C 0.6010 0.6417 0.9597; C 0.3892 0.6313 0.0019; C 0.8360 0.4731 0.2794; C 0.7207 0.4357 0.2685; C 0.7823 0.5864 0.4378; C 0.8299 0.5911 0.1073; C 0.6475 0.5744 0.3802; C 0.9530 0.6235 0.1104; C 0.0923 0.4602 0.1574; C 0.2121 0.5532 0.4148; C 0.0786 0.7672 0.3901; C 0.5309 0.7411 0.2422; C 0.8096 0.6749 0.5496; C 0.5400 0.6168 0.0231; H 0.2221 0.4780 0.3135; H 0.9157 0.7495 0.4855; H 0.4488 0.6813 0.1137; H 0.4832 0.4235 0.3657; H 0.5934 0.3749 0.3485; H 0.4759 0.4037 0.2653; H 0.5269 0.5224 0.2596; H 0.5680 0.5611 0.1841; H 0.4561 0.5843 0.2409; H 0.2118 0.6414 0.1837; H 0.1685 0.6761 0.2633; H 0.1154 0.6981 0.1619; H 0.2424 0.4130 0.2387; H 0.2145 0.3974 0.1357; H 0.0908 0.3816 0.1884; H 0.2380 0.4878 0.0946; H 0.2813 0.5026 0.1987; H 0.1494 0.5357 0.1315; H 0.9308 0.4884 0.0585; H 0.9072 0.4261 0.0853; H 0.0319 0.4404 0.0319; H 0.0682 0.5880 0.4725; H 0.2236 0.5691 0.5402; H 0.0997 0.5238 0.4974; H 0.1851 0.6319 0.3831; H 0.3124 0.6014 0.3457; H 0.3450 0.6172 0.4493; H 0.4029 0.5308 0.4942; H 0.3886 0.5147 0.3926; H 0.2994 0.4796 0.4505; H 0.0590 0.7575 0.2620; H 0.1011 0.8194 0.2977; H 0.9326 0.7962 0.2843; H 0.2437 0.7188 0.3778; H 0.2620 0.7413 0.4769; H 0.2923 0.7817 0.4011; H 0.1169 0.8419 0.4370; H 0.0915 0.7981 0.5089; H 0.9506 0.8206 0.4326; H 0.6492 0.8042 0.2165; H 0.7145 0.7769 0.3127; H 0.5658 0.8149 0.2938; H 0.4193 0.7727 0.1276; H 0.3473 0.7853 0.2095; H 0.3285 0.7256 0.1645; H 0.5942 0.7066 0.3598; H 0.4320 0.6860 0.3024; H 0.4495 0.7462 0.3470; H 0.6341 0.6653 0.5975; H 0.6337 0.6224 0.5201; H 0.5925 0.6856 0.4964; H 0.7917 0.7259 0.6437; H 0.7608 0.7549 0.5487; H 0.9302 0.7401 0.6035; H 0.8818 0.6425 0.6685; H 0.9031 0.6014 0.5924; H 0.0120 0.6535 0.6187; H 0.4734 0.5439 0.0527; H 0.6368 0.5410 0.0355; H 0.4921 0.5489 0.9540; H 0.5451 0.6293 0.8994; H 0.7087 0.6332 0.9668; H 0.5912 0.6824 0.9624; H 0.3392 0.6152 0.9431; H 0.3742 0.6716 0.9977; H 0.3372 0.6165 0.0456; H 0.9081 0.4682 0.3389; H 0.7936 0.5108 0.2794; H 0.6569 0.4371 0.2060; H 0.7609 0.3973 0.2799; H 0.7724 0.5815 0.4990; H 0.8562 0.5583 0.4290; H 0.7880 0.5811 0.0442; H 0.8627 0.5562 0.1404; H 0.6191 0.5355 0.3880; H 0.5662 0.5996 0.3879; H 0.9234 0.6576 0.0745; H 0.0293 0.6033 0.0870"}, "gas": {"Y(C14H26NO2)3": {"search": "The learned potential OrbMol-v2 relaxed 40 shaken starts, with any groups turned, and no other isomer tried. DFT relaxed the shape that it has in the crystal's start, and the potential's lowest. They ended within 0.3 kJ/mol.", "ligand_atoms_at_bonding_distance": "Y has 2 N and 5 O", "dipole_D": 3.0, "structure_Å": "Y 0.362 -0.085 0.267; O -4.052 1.942 -2.269; O -1.496 -1.223 0.219; O 1.217 -0.771 2.169; O 2.095 1.299 0.264; O -0.791 1.837 -0.810; O 1.281 -2.329 -0.308; N -2.839 -1.482 -2.681; N -0.616 1.413 1.920; N 1.321 -0.192 -1.999; C -3.014 -2.839 -0.632; C 1.066 1.133 3.592; C 2.730 1.738 -1.983; C -2.829 -2.619 -2.062; C -2.395 -2.171 0.397; C 1.647 -0.054 3.165; C 2.684 2.030 -0.618; C -0.126 1.758 3.095; C 2.170 0.599 -2.641; C -4.715 2.884 -3.098; C -0.659 2.425 -2.116; C 1.768 -3.385 0.526; C -4.153 -4.430 -3.139; C -1.857 -4.967 -2.271; C -2.127 -3.556 -4.318; C -2.976 -1.279 2.669; C -1.373 -3.186 2.443; C -3.816 -3.545 2.040; C 3.956 -0.952 2.881; C 2.374 -1.989 4.547; C 3.420 0.236 5.013; C 4.340 2.837 1.059; C 4.109 4.134 -1.076; C 2.245 4.137 0.604; C -0.965 4.173 3.335; C 0.033 3.100 5.302; C -2.143 2.236 4.545; C 1.310 0.428 -5.031; C 3.367 -0.927 -4.306; C 3.498 1.496 -4.674; C -3.185 -0.275 -1.968; C -3.822 0.701 -2.946; C -1.856 1.908 1.336; C 0.824 -1.471 -2.495; C -1.569 2.684 0.065; C 1.480 -2.594 -1.706; C -2.721 -3.886 -2.943; C -2.656 -2.556 1.869; C 2.846 -0.665 3.913; C 3.361 3.289 -0.041; C -0.798 2.806 4.036; C 2.570 0.388 -4.135; H -3.607 -3.713 -0.362; H 1.518 1.579 4.467; H 3.308 2.423 -2.589; H -4.851 3.802 -2.509; H -5.705 2.509 -3.420; H -4.119 3.116 -4.003; H -1.661 2.664 -2.508; H -0.165 1.685 -2.753; H -0.041 3.339 -2.059; H 1.199 -4.312 0.334; H 1.630 -3.059 1.561; H 2.840 -3.562 0.327; H -4.626 -4.686 -2.178; H -4.133 -5.341 -3.759; H -4.781 -3.679 -3.643; H -1.761 -5.841 -2.936; H -2.287 -5.307 -1.318; H -0.844 -4.587 -2.060; H -1.097 -3.177 -4.224; H -2.716 -2.782 -4.828; H -2.105 -4.465 -4.941; H -2.129 -0.580 2.644; H -3.177 -1.537 3.722; H -3.869 -0.772 2.265; H -0.533 -2.479 2.395; H -1.104 -4.100 1.888; H -1.526 -3.461 3.501; H -3.989 -3.723 3.114; H -3.599 -4.520 1.577; H -4.750 -3.154 1.606; H 3.586 -1.602 2.077; H 4.808 -1.449 3.374; H 4.317 -0.019 2.422; H 1.957 -2.664 3.785; H 1.594 -1.805 5.303; H 3.219 -2.498 5.039; H 4.297 -0.253 5.465; H 2.691 0.417 5.818; H 3.747 1.208 4.611; H 5.143 2.209 0.639; H 3.808 2.256 1.825; H 4.805 3.715 1.537; H 4.927 3.569 -1.550; H 4.553 5.013 -0.582; H 3.437 4.502 -1.868; H 1.693 3.537 1.342; H 1.534 4.498 -0.159; H 2.678 5.017 1.108; H -1.359 4.906 4.058; H -1.646 4.165 2.477; H 0.013 4.541 2.984; H -0.510 3.841 5.910; H 1.019 3.528 5.061; H 0.179 2.204 5.923; H -2.617 2.962 5.226; H -2.862 2.000 3.751; H -1.964 1.307 5.110; H 0.876 1.442 -5.018; H 0.517 -0.270 -4.737; H 1.589 0.202 -6.073; H 3.754 -0.987 -5.337; H 2.783 -1.837 -4.126; H 4.231 -0.938 -3.622; H 3.712 1.286 -5.733; H 4.459 1.529 -4.139; H 3.031 2.491 -4.624; H -3.874 -0.468 -1.118; H -2.288 0.194 -1.531; H -3.151 0.857 -3.817; H -4.781 0.299 -3.332; H -2.478 2.537 1.985; H -2.469 1.031 1.057; H 0.979 -1.676 -3.563; H -0.270 -1.517 -2.330; H -2.514 2.940 -0.446; H -0.987 3.603 0.270; H 2.569 -2.639 -1.905; H 1.026 -3.569 -1.964"}}}, "run_times": ["r²SCAN single point on a molecule, to choose its spin, in VASP (130 atoms): 159 s on 32 vCPUs (Intel Xeon).", "rev-vdW-DF2 relaxation of a crystal and its cell in VASP, 5 runs (520 atoms): 10,760 to 11,644 s each on 32 vCPUs (AMD EPYC, Intel Xeon).", "single points on a crystal, up to r²SCAN+rVV10, in VASP (520 atoms): 3,799 s on 32 vCPUs (AMD EPYC).", "single points on a crystal, up to PBE0, in VASP (520 atoms): 18,994 s on 32 vCPUs (Intel Xeon).", "rev-vdW-DF2 single point on a molecule in its crystal's shape, in VASP (130 atoms): 431 s on 32 vCPUs (AMD EPYC).", "a search of a molecule's shapes, with the learned potential OrbMol-v2 (130 atoms): 1,754 s on 8 vCPUs (AMD EPYC).", "rev-vdW-DF2 relaxation of a molecule in VASP, 2 runs (130 atoms): 3,889 to 3,955 s each on 32 vCPUs (AMD EPYC).", "single points on a molecule, up to r²SCAN+rVV10, in VASP (130 atoms): 1,237 s on 32 vCPUs (AMD EPYC).", "single points on a molecule, up to PBE0, in VASP (130 atoms): 1,206 s on 32 vCPUs (AMD EPYC)."]}